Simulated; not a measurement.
{"material": "amorphous SiO₂/largely crystalline HfO₂ with an oxide layer of 75% Th and 25% B", "family": "dipole layers between amorphous silica and largely crystalline hafnia", "design": {"dopant": "B", "codopant": "Th", "share": 75}, "added_cations_1e14_per_cm2": {"B": 1.81, "Th": 5.44}, "method": "Learned potentials made this structure. NEP89 quenched the two films, and PET-MAD relaxed them, and then, with every mass set to 25 u, melted the middle of the stack at 5000 K, held it at 3200 K for 4.5 ps, cooled it to 1400 K in 9 ps and then to 100 K, and relaxed it. r²SCAN at 500 eV (PAW, Γ point, dipole correction) then relaxed it for up to 12 steps, towards 0.12 eV/Å. Atoms tagged 0 stayed where the potentials put them, and those tagged 2 moved as one body. The undoped stacks' and crystalline oxides' values were calculated beforehand in the DFT code, with the same PAW files. A threshold shift is the vacuum step of a blank, which is the same stack with a layer of HfO₂, less this stack's.", "check_against_measurements": "This method missed its check: for six elements, differences between mean shifts were 0.32 V off, where 0.25 was allowed and predicting no change gives 0.44. That supports a large change's direction, and not its size. The other quantities are unchecked. No measured shift was compared for B. No measured shift was compared for Th.", "limits": "There is no silicon channel, gate metal or fixed charge, and the layer was put at the interface by hand. The potentials have no explicit long-range electrostatics. PET-MAD's energies favour large dipoles more than r²SCAN's do, so it probably exaggerates differences between layers. The slab's free faces can set its gap. The melt's height is fixed by an assumed volume for each oxide, which the added thickness mostly repeats.", "note": "This is one small glass. Its step scatters from glass to glass by 0.6 to 1.2 V, depending on the layer, so only the mean of many is a prediction. A state's shares are as the DFT code divides it among the atoms, and another division would give other shares.", "zero_of_the_shifts": "The blank only adds HfO₂ to HfO₂, which should shift nothing, yet its vacuum step lies 0.26 ± 0.05 V from that of the stack with no layer, for an unknown cause. So the zero of these shifts is unsure by about that much, and those from the blank were mostly more negative than the measured ones.", "threshold_shift_of_all_cells_V": {"mean": -0.376, "standard_error": 0.064, "cells": 128, "mean_from_the_stack_with_no_layer": -0.111}, "r2SCAN": {"vacuum_step_hafnia_less_silica_eV": -0.369, "slab_gap_eV": 4.519, "highest_filled_state_shares": {"O": 0.95, "Si": 0.0, "Hf": 0.05, "Th": 0.0, "B": 0.0}, "lowest_empty_state_shares": {"O": 0.4, "Si": 0.0, "Hf": 0.54, "Th": 0.06, "B": 0.0}, "threshold_shift_V": -1.049, "largest_force_left_eV_per_angstrom": 0.082, "dopants": {"B": {"effective_coordination_number": 2.98, "oxygen_bond_angstrom": 1.374, "share_of_its_oxygens_on_Si": 0.2, "share_of_its_oxygens_on_Hf": 0.2}, "Th": {"effective_coordination_number": 6.24, "oxygen_bond_angstrom": 2.377, "share_of_its_oxygens_on_Si": 0.35, "share_of_its_oxygens_on_Hf": 0.54}}, "Si_O_Si_bridges": 43, "oxygens_on_one_Si": 10, "O_O_bonds": 0}, "structure_from_the_learned_potentials": {"cell_angstrom": [10.5, 10.5, 30.0], "elements": "O O O O O O Si O O O O O Si Si O O Si O O Si O O Si Si O O O Si O Si Si O O O O O Si O O O Si O O Si Si Si O Si Si Si Si Si O O Si Si O O O O O Si O O Si O O O O O O O Hf O Hf Hf O Hf Hf Hf O Hf O O O O O O O Hf Hf O Hf Hf O O O O Hf O O O Hf O O O O Hf O O O O O Hf O O O Hf Hf Hf O Hf O O O Hf Hf O O O O O O O O O O Hf Hf O O O Hf O O O O O O O O O Th Th O O Th B Th O Th O B O Th O O", "tags": "11011101000011110100001111110101011001101010001011111001111110011000000121112121222212212121211121221121211211122111211112222122112212222121112211111111111111111111111", "positions_angstrom": [[0.167, 2.567, 12.672], [1.436, 2.22, 17.845], [5.738, 10.232, 6.515], [5.44, 7.22, 14.087], [4.815, 4.646, 13.452], [4.189, 1.089, 11.234], [6.43, 6.566, 7.743], [0.709, 5.29, 11.647], [1.25, 0.537, 7.628], [0.655, 1.933, 5.508], [3.642, 8.702, 6.953], [6.142, 5.999, 9.265], [5.735, 4.664, 12.116], [4.944, 6.536, 10.222], [10.059, 1.332, 9.312], [2.358, 10.205, 13.03], [0.728, 7.141, 8.144], [2.219, 1.772, 9.696], [9.621, 7.134, 5.598], [8.644, 1.46, 8.483], [10.139, 5.967, 7.902], [3.02, 0.403, 5.835], [1.749, 2.775, 16.329], [9.595, 1.377, 13.015], [7.254, 8.362, 12.672], [8.425, 1.456, 11.884], [9.214, 6.951, 11.629], [4.719, 5.781, 14.625], [0.461, 9.756, 5.403], [5.654, 8.21, 12.786], [0.999, 1.764, 8.665], [4.635, 5.15, 10.998], [2.16, 6.698, 7.492], [0.779, 7.222, 9.776], [6.45, 3.278, 11.675], [4.944, 6.432, 7.029], [1.363, 0.512, 6.012], [7.779, 2.432, 9.501], [1.003, 8.615, 14.706], [7.773, 0.113, 8.256], [3.392, 0.643, 9.838], [8.379, 9.39, 6.086], [6.954, 5.744, 12.324], [7.14, 9.61, 7.143], [4.124, 10.233, 6.893], [3.674, 7.267, 7.664], [4.816, 9.583, 12.889], [10.28, 2.947, 6.493], [0.304, 6.847, 11.276], [8.033, 6.907, 12.738], [1.03, 9.289, 13.223], [7.899, 2.793, 11.087], [8.805, 0.927, 17.118], [0.056, 8.493, 7.549], [9.87, 8.713, 6.096], [3.616, 10.229, 12.008], [10.283, 10.391, 13.195], [0.964, 8.028, 12.206], [6.797, 0.441, 15.081], [3.314, 6.326, 15.17], [10.08, 4.78, 13.904], [9.252, 5.818, 6.546], [8.962, 2.128, 7.031], [5.152, 7.613, 11.387], [10.258, 4.167, 12.431], [9.746, 4.379, 5.902], [3.961, 7.389, 9.259], [6.796, 8.162, 7.807], [7.65, 5.815, 6.951], [4.055, 0.388, 8.386], [0.745, 3.134, 7.808], [2.98, 9.708, 10.557], [5.208, 6.795, 23.067], [10.455, 4.781, 18.88], [5.34, 0.522, 19.3], [8.733, 5.876, 19.274], [5.207, 2.911, 24.541], [7.06, 8.506, 20.484], [3.457, 4.207, 24.171], [2.031, 0.547, 18.901], [1.708, 2.911, 24.543], [6.959, 9.458, 24.168], [10.458, 0.428, 22.782], [6.958, 2.957, 22.586], [7.191, 7.227, 18.842], [5.21, 8.163, 24.538], [5.207, 0.103, 24.593], [1.97, 9.992, 17.086], [3.456, 2.956, 22.586], [1.52, 6.104, 19.151], [3.458, 9.457, 24.168], [8.766, 9.645, 20.699], [6.955, 4.207, 24.17], [0.036, 3.324, 20.434], [5.283, 9.61, 20.805], [3.996, 4.452, 18.554], [3.458, 0.429, 22.779], [6.779, 2.04, 18.904], [8.706, 6.793, 23.068], [10.461, 8.208, 22.582], [1.658, 7.165, 20.93], [8.604, 1.803, 20.974], [10.458, 9.455, 24.169], [1.662, 1.892, 20.709], [3.459, 5.68, 22.781], [1.877, 4.453, 20.413], [0.682, 1.797, 15.538], [1.707, 6.793, 23.066], [10.489, 10.27, 18.868], [8.849, 5.586, 16.918], [6.932, 4.673, 18.805], [8.708, 8.162, 24.539], [8.707, 0.104, 24.598], [6.975, 3.286, 20.511], [8.719, 4.41, 20.718], [0.928, 4.216, 16.256], [10.459, 2.955, 22.588], [8.631, 0.675, 19.215], [0.038, 8.694, 20.519], [3.543, 3.253, 20.393], [1.846, 9.679, 20.523], [5.209, 1.544, 23.068], [3.459, 8.206, 22.584], [1.707, 5.353, 24.594], [5.207, 5.353, 24.595], [5.294, 5.922, 19.206], [1.708, 1.543, 23.07], [8.709, 2.912, 24.543], [5.232, 1.816, 20.954], [5.225, 4.392, 20.751], [8.704, 5.353, 24.597], [6.956, 5.679, 22.781], [3.38, 7.094, 19.066], [6.961, 8.208, 22.583], [1.707, 8.161, 24.537], [6.96, 0.431, 22.78], [1.709, 0.102, 24.596], [3.538, 8.504, 20.53], [10.457, 4.207, 24.172], [5.762, 5.186, 15.739], [5.289, 7.104, 20.868], [8.622, 7.071, 20.968], [8.71, 1.544, 23.071], [10.455, 5.679, 22.783], [8.472, 6.809, 14.291], [9.228, 8.25, 16.39], [3.76, 1.85, 18.891], [9.576, 2.493, 18.879], [3.75, 9.728, 18.812], [1.56, 6.858, 17.189], [8.781, 1.622, 14.438], [5.175, 6.938, 17.404], [9.393, 3.175, 16.792], [10.409, 10.157, 16.258], [7.014, 9.916, 18.917], [10.34, 7.313, 19.098], [3.424, 8.126, 16.781], [5.919, 10.488, 16.078], [5.186, 3.188, 17.018], [5.631, 9.156, 16.09], [7.167, 7.254, 16.293], [8.961, 3.984, 11.433], [7.536, 1.584, 15.1], [3.292, 2.887, 15.929], [0.119, 6.357, 15.474], [7.219, 2.724, 15.78], [5.372, 0.834, 17.0]]}, "structure_after_r2SCAN": {"cell_angstrom": [10.5, 10.5, 30.0], "elements": "O O O O O O Si O O O O O Si Si O O Si O O Si O O Si Si O O O Si O Si Si O O O O O Si O O O Si O O Si Si Si O Si Si Si Si Si O O Si Si O O O O O Si O O Si O O O O O O O Hf O Hf Hf O Hf Hf Hf O Hf O O O O O O O Hf Hf O Hf Hf O O O O Hf O O O Hf O O O O Hf O O O O O Hf O O O Hf Hf Hf O Hf O O O Hf Hf O O O O O O O O O O Hf Hf O O O Hf O O O O O O O O O Th Th O O Th B Th O Th O B O Th O O", "tags": "11011101000011110100001111110101011001101010001011111001111110011000000121112121222212212121211121221121211211122111211112222122112212222121112211111111111111111111111", "positions_angstrom": [[0.284, 2.59, 12.569], [1.595, 2.375, 17.715], [5.738, 10.232, 6.515], [5.605, 7.32, 14.032], [4.899, 4.741, 13.41], [4.234, 1.148, 11.191], [6.43, 6.566, 7.743], [0.794, 5.308, 11.637], [1.25, 0.537, 7.628], [0.655, 1.933, 5.508], [3.642, 8.702, 6.953], [6.142, 5.999, 9.265], [5.805, 4.69, 12.071], [4.933, 6.519, 10.22], [10.063, 1.314, 9.297], [2.483, 10.218, 13.002], [0.728, 7.141, 8.144], [2.216, 1.772, 9.693], [9.621, 7.134, 5.598], [8.644, 1.46, 8.483], [10.139, 5.967, 7.902], [3.02, 0.403, 5.835], [1.898, 2.898, 16.191], [9.716, 1.406, 12.926], [7.33, 8.392, 12.436], [8.509, 1.468, 11.833], [9.288, 6.957, 11.498], [4.846, 5.897, 14.562], [0.461, 9.756, 5.403], [5.751, 8.259, 12.693], [0.999, 1.764, 8.665], [4.664, 5.109, 10.96], [2.16, 6.698, 7.492], [0.849, 7.244, 9.757], [6.523, 3.291, 11.678], [4.944, 6.432, 7.029], [1.363, 0.512, 6.012], [7.798, 2.452, 9.484], [1.144, 8.723, 14.672], [7.773, 0.113, 8.256], [3.41, 0.671, 9.832], [8.379, 9.39, 6.086], [7.023, 5.78, 12.22], [7.14, 9.61, 7.143], [4.124, 10.233, 6.893], [3.674, 7.267, 7.664], [4.963, 9.66, 12.811], [10.28, 2.947, 6.493], [0.385, 6.853, 11.253], [8.11, 6.948, 12.609], [1.136, 9.326, 13.167], [7.963, 2.813, 11.07], [8.991, 1.118, 17.036], [0.056, 8.493, 7.549], [9.87, 8.713, 6.096], [3.725, 10.274, 11.974], [10.405, 10.42, 13.05], [1.046, 8.008, 12.22], [6.965, 0.536, 15.006], [3.446, 6.472, 15.075], [10.107, 4.774, 13.876], [9.252, 5.818, 6.546], [8.962, 2.128, 7.031], [5.091, 7.591, 11.399], [10.326, 4.183, 12.403], [9.746, 4.379, 5.902], [3.961, 7.389, 9.259], [6.796, 8.162, 7.807], [7.65, 5.815, 6.951], [4.055, 0.388, 8.386], [0.745, 3.134, 7.808], [3.053, 9.727, 10.549], [5.418, 7.125, 22.979], [10.657, 5.055, 18.803], [5.541, 0.768, 19.22], [8.943, 6.135, 19.218], [5.417, 3.241, 24.453], [7.265, 8.776, 20.39], [3.667, 4.537, 24.083], [2.248, 0.769, 18.813], [1.918, 3.241, 24.455], [7.169, 9.788, 24.08], [10.668, 0.758, 22.694], [7.168, 3.287, 22.498], [7.388, 7.478, 18.744], [5.42, 8.493, 24.45], [5.417, 0.433, 24.505], [2.15, 10.132, 17.038], [3.666, 3.286, 22.498], [1.707, 6.37, 19.078], [3.668, 9.787, 24.08], [8.961, 9.929, 20.632], [7.165, 4.537, 24.082], [0.247, 3.591, 20.331], [5.488, 9.891, 20.731], [4.243, 4.642, 18.471], [3.668, 0.759, 22.691], [6.975, 2.301, 18.794], [8.916, 7.123, 22.98], [10.671, 8.538, 22.494], [1.867, 7.452, 20.847], [8.802, 2.096, 20.884], [10.668, 9.785, 24.082], [1.85, 2.169, 20.617], [3.669, 6.01, 22.693], [2.099, 4.719, 20.306], [0.859, 1.895, 15.409], [1.917, 7.123, 22.978], [10.679, 10.513, 18.808], [9.042, 5.728, 16.764], [7.173, 4.939, 18.738], [8.918, 8.492, 24.451], [8.917, 0.434, 24.51], [7.188, 3.559, 20.41], [8.936, 4.692, 20.652], [1.092, 4.348, 16.121], [10.669, 3.285, 22.5], [8.832, 0.939, 19.146], [0.24, 8.984, 20.432], [3.758, 3.515, 20.296], [2.066, 9.949, 20.44], [5.419, 1.874, 22.98], [3.669, 8.536, 22.496], [1.917, 5.683, 24.506], [5.417, 5.683, 24.507], [5.507, 6.16, 19.124], [1.918, 1.873, 22.982], [8.919, 3.242, 24.455], [5.453, 2.11, 20.856], [5.437, 4.68, 20.671], [8.914, 5.683, 24.509], [7.166, 6.009, 22.693], [3.583, 7.32, 18.975], [7.171, 8.538, 22.495], [1.917, 8.492, 24.449], [7.17, 0.761, 22.692], [1.919, 0.432, 24.508], [3.752, 8.759, 20.434], [10.667, 4.537, 24.084], [5.909, 5.292, 15.644], [5.498, 7.388, 20.767], [8.826, 7.361, 20.879], [8.92, 1.874, 22.983], [10.665, 6.009, 22.695], [8.594, 6.932, 14.144], [9.391, 8.384, 16.26], [3.94, 2.07, 18.815], [9.757, 2.763, 18.777], [3.976, 9.951, 18.723], [1.726, 7.027, 17.097], [8.951, 1.671, 14.361], [5.364, 7.076, 17.277], [9.523, 3.361, 16.67], [10.579, 10.297, 16.241], [7.222, 10.175, 18.841], [10.538, 7.591, 19.022], [3.603, 8.298, 16.723], [6.08, 10.627, 16.01], [5.339, 3.351, 16.898], [5.783, 9.298, 16.034], [7.353, 7.398, 16.196], [9.04, 3.997, 11.384], [7.705, 1.68, 15.01], [3.451, 3.006, 15.811], [0.303, 6.481, 15.361], [7.374, 2.84, 15.643], [5.547, 0.999, 16.91]]}, "run_times": ["melt and quench of 2 cells with the learned potential PET-MAD, 64 runs (167 atoms): 2,367 to 5,486 s each on 4 vCPUs (AMD EPYC, Intel Xeon).", "r²SCAN relaxation, 128 runs (167 atoms): 151 to 1,305 s each on 16 vCPUs (AMD EPYC, Intel Xeon).", "HSE06 single point, 4 runs (167 atoms): 779 to 1,494 s each on 16 vCPUs (AMD EPYC, Intel Xeon)."]}